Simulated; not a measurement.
{"formula": "CuNiCoF6", "space_group": "C2/c", "property": "magnetic ordering temperature, exchange couplings and magnons", "method": {"name": "r²SCAN+U (U = 2.4 eV on Ni and 2.3 eV on Co) fit to collinear orders' energies, with a classical Monte Carlo", "program": "The DFT code and UppASD 6.0.2", "known_error": "On oxides and fluorides with a U it was mostly too low, and came within a quarter of the measured ordering temperature for 7 of 9 in our first test but only 1 of 11 in a second, where it gave 0.1 to 2 times the measured one, and it was far too high for a ferromagnetic iodide."}, "notes": ["These values belong to the calculated collinear order, which may well not be the real one, and another order would have others.", "The couplings are from the energies of collinear orders, with the relaxed crystal held. 22 runs were made, in cells of up to 72 atoms. The k-meshes have 36 to 54 points.", "The Curie–Weiss temperature is much rougher than an ordering temperature, and can have the wrong sign where couplings compete.", "With a U the couplings and magnons may still be too strong. Classical spins order too low, which can hide that in the temperature.", "The remaining notes are on the crystal's structure and ground state.", "r²SCAN+U can choose the wrong magnetic order, or give one to a crystal that really has none."], "caution": "Some of these results are doubtful; see the notes after them.", "structure": {"cell": {"a": 5.045, "b": 9.047, "c": 8.859, "beta": 91.56}, "sites": [["Cu", "4a", 0, 0, 0], ["Ni", "4e", 0, 0.3472, 0.25], ["Co", "4e", 0, 0.6791, 0.25], ["F", "8f", 0.1678, 0.1489, 0.8754], ["F", "8f", 0.1734, 0.1866, 0.3664], ["F", "8f", 0.1772, 0.4923, 0.8718]], "relaxed_in": "r²SCAN+U (U = 2.4 eV on Ni and 2.3 eV on Co)", "starting_structure": "a calculated one from the Alexandria database"}, "values": {"curie_temperature_K": null}, "ground_state": {"method": "r²SCAN+U", "program": "dft", "energy_above_hull_meV_per_atom": 48, "magnetic_order": "ferrimagnetic", "kind_of_order_is_decided_in_this_method": false}, "notes_on_the_results": {"notes": ["This fit gave KCuF₃ five times its measured temperature, so with spins on Cu none of the figures below is given as a value.", "They are fitted to E = −Σ J e·e over pairs of unit vectors, so a positive J favours parallel spins. There are 16 couplings, out to 5.2 Å, which take in those of longer bonds. Of the couplings, 9 are too small to tell from none, and taken as none. The fit has no separate term for one bond within that reach, at 5.18 Å, so its coupling is either missing or taken in by others. The fit misses the energies by 0.22 meV per spin, where those energies span 29 meV per spin. With only 7 of the couplings it misses by 0.32, so the others may be standing in for something else, and the results are rough. The spins are Cu 1.0, Ni 2.0 and Co 3.0 μB, by the orders' net moments.", "The chief couplings in meV, each with the first atom's number of such neighbours and how their spins lie: Ni–Co +1.48 (2 at 2.95 Å, parallel), −0.17 (2 at 4.44 Å, parallel); Cu–Ni −4.37 (2 at 3.59 Å, opposed), −6.94 (2 at 3.67 Å, opposed), +0.40 (2 at 3.84 Å, opposed); Cu–Co −5.22 (2 at 3.65 Å, opposed), −5.35 (2 at 3.69 Å, opposed).", "All of one atom's couplings add up to: Cu +43.0, Ni +24.4, Co +23.7 meV. In such a sum each counts as positive where it favours this order. In the model, parallel spins lie 29 meV per spin above this order, with the structure held.", "In the model this order is stable against every small turn, so no spiral, canting or other order lies lower.", "In a classical Monte Carlo (UppASD) it orders at 85 K, against 123 K in mean field. The Curie–Weiss temperature is −51 K for these classical spins. In a ferrimagnet the Curie–Weiss temperature describes only the susceptibility far above the transition, and says little about the transition itself.", "Magnons, by UppASD's linear spin-wave theory without anisotropy: their band is 86 meV wide, and the stiffness D of ħω = Dq² is 84 meV Å², the geometric mean of three principal values that run from 52 to 120. That is an exchange stiffness A of 1.3 pJ/m.", "With the same couplings, quantum spins that all had one S would have mean-field and Curie–Weiss temperatures (S + 1)/S times as large as these classical ones. But the model's moments differ in size, and if the real spins do too, no such factor holds.", "The remaining notes are on the crystal's structure and ground state.", "The crystal's relaxation began in space group P-31c with 18 atoms in the primitive cell, and didn't keep that symmetry.", "The magnetic order is undecided, since the states that were compared may fill their orbitals differently.", "The crystal has moments on Cu, which has no U, and in our tests on such compounds the gap in r²SCAN+U was typically a third of HSE06's."]}, "run_times": {"this_property": ["r²SCAN+U single point, 22 runs (spin-polarised): from 18 s (36 atoms, 54 k-points) to 2.5 min (72 atoms, 36 k-points) on 16 vCPUs (AMD EPYC), summing to 20 min.", "UppASD, classical Heisenberg Monte Carlo temperature scan with the model's ground state and spin waves (12 spins and 56 couplings per cell, supercells of some thousands of spins): 33 s on 16 vCPUs (AMD EPYC).", "Together these used 5.6 vCPU-hours."]}}